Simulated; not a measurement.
{"formula": "Ti2O3", "space_group": "R-3c", "property": "the elastic constants, and the bulk, shear and Young's moduli", "method": {"name": "small strains, starting from the crystal as relaxed in MS2", "program": "VASP 6.6.1", "run_in": "MS2", "as_run": ["VASP strained the relaxed crystal, in MS2."], "in_general": "The cell is strained slightly along each independent direction, its atoms are relaxed, and the elastic constants are read from the stresses, in the ground state's own method and magnetic order. The moduli are Hill's means for a dense polycrystal at 0 K. They say how a perfect crystal gives at first, and nothing of when it yields or breaks. Our DFT code, VASP or ABINIT gives the forces and stresses, and our own scripts fit the constants to them. Outside our DFT code they also relax the atoms, and they correct VASP's stress for its cutoff."}, "notes": ["VASP strained the relaxed crystal, in MS2."], "values": {"bulk_modulus_in_GPa": 228, "shear_modulus_in_GPa": 95, "Young's_modulus_in_GPa": 249}, "structure": {"cell": {"a": 5.1, "c": 13.724}, "sites": [["Ti", "12c", 0, 0, 0.1566], ["O", "18e", 0.3153, 0, 0.25]], "relaxed_in": "MS2", "starting_structure": "a measured one from the Crystallography Open Database"}, "notes_on_the_results": {"notes": ["Elastic constants in GPa (atoms relaxed under strains of about 2%, x along a and y in the plane of a and b): C₁₁ = 351, C₁₂ = 155, C₁₃ = 182, C₃₃ = 317, C₄₄ = 108, C₁₄ = −6.7.", "A polycrystal, by Hill's mean: bulk modulus 228 GPa, shear modulus 94.6 GPa, Young's modulus 249 GPa, Poisson's ratio 0.32."]}, "run_times": {"this_calculation": ["The learned potential PET-OMat, finite-difference Hessian to precondition DFT's relaxation, 4 runs (10 atoms): 11 to 12 s each on 4 vCPUs (AMD EPYC), summing to 47 s.", "VASP, MS2 relaxation in a fixed cell for the elastic constants, 4 runs (10 atoms, 11×11×11 k-mesh): from 13 min (4 steps) to 23 min (5 steps) on 32 vCPUs, summing to 71 min.", "Together these used 38 vCPU-hours."]}}